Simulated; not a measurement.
{"subject": "AlAs with Se on 1.56% of the As sites (3.4×10²⁰ cm⁻³)", "series": ["Dopants on 1.56% of the As sites of AlAs (3.4×10²⁰ cm⁻³)", "Se on As in AlAs"], "host": {"name": "AlAs", "space_group": "F-43m", "conventional_vectors_ang": {"a": [5.679, 0.0, 0.0], "b": [0.0, 0.0, 5.679], "c": [0.0, -5.679, 0.0]}, "about": "Its lattice was relaxed beforehand in our DFT code, with r²SCAN.", "conduction_edge_at": "X", "valence_edge_at": "Γ"}, "cell": {"about": "One neutral dopant in a periodic cell with the undoped lattice, so the dopants form an ordered array, all of them substitutional, with no pairs, clusters or compensating defects. It doesn't show whether so much can be dissolved, or how much of it would be active in a real sample. In particular, one neutral dopant can't form a negative DX centre by taking another's electron.", "formula": "Al64As63Se", "nearest_dopants_apart_ang": 16.1, "vectors_ang": [[0.0, 11.357, 11.357], [11.357, 0.0, 11.357], [11.357, 11.357, 0.0]]}, "structure": {"method": "r²SCAN in VASP 6.6.1 (our patched build), on a k-mesh of 3×3×3, through Γ, with our own optimiser. PBEsol first relaxed 6 starts with no symmetry in a cell of 64 atoms: the dopant on its site, with its neighbours moved out or in, with a bond broken in either of two ways, and shaken. r²SCAN then relaxed the lowest few there, each with the symmetry that it nearly had, and the best once more with no symmetry and a bond stretched. The lowest, and up to three others that might be lower at this concentration, were then relaxed in this cell. A form with less symmetry is taken only if it's lower by about 0.03 eV. In r²SCAN, a dopant whose valence differs from the replaced atom's began with a moment, and unless one is given lost it, or was lower without it. A hybrid's own relaxation, which wasn't run, might trap a carrier that this leaves free.", "site": "As site, beside 4 Al", "point_group": "-43m", "keeps_the_site's_symmetry": true, "dopant's_move_ang": 0.0, "bonds_ang": ["Al 2.559", "Al 2.559", "Al 2.559", "Al 2.559"], "the_replaced_atom's_bonds_ang": ["Al 2.459", "Al 2.459", "Al 2.459", "Al 2.459"], "atoms_near_the_dopant_ang": ["Se 0.000 0.000 0.000", "Al -1.478 1.478 1.478", "Al -1.478 -1.478 -1.478", "Al 1.478 1.478 -1.477", "Al 1.478 -1.477 1.478", "As 2.841 2.841 0.013", "As -2.841 -2.841 0.013", "As 2.841 0.013 2.841", "As -0.013 -2.841 2.841", "As -2.841 0.013 -2.841", "As -0.013 2.841 -2.841", "As 0.013 -2.841 -2.841", "As 2.841 -0.013 -2.841", "As 2.841 -2.841 -0.013", "As 0.013 2.841 2.841", "As -2.841 -0.013 2.841", "As -2.841 2.841 -0.013"]}, "lattice_strain": {"method": "r²SCAN in VASP 6.6.1 (our patched build): the doped cell's stress, less the undoped cell's and corrected for the plane waves' cutoff and the forces left on its atoms, over the host's stiffness. This is the strain that would free the cell, to first order, averaged over the dopant's orientations. It includes the free carriers' own effect. The bands below are at the undoped lattice, and the gap's further change is the undoped host's under this strain, in r²SCAN.", "known_error": "Against measured lattices, for 17 dopants in Si, Ge, diamond, GaAs, GaSb and two oxides, the median error in the strain over the dopants' density was 0.25 Å³, or 9%, with every sign right, which passed our check. In those oxides, Nb's in SrTiO₃ was 1% too large, and Sn's in In₂O₃ 37% too small. It has no layered host.", "mean_linear_strain_percent": -0.021, "linear_strain_over_the_dopants'_density_ang3": -0.62, "gap's_further_change_eV": -0.001}, "bands": {"method": "Each method is a self-consistent run in VASP 6.6.1 (our patched build) on the structure above, with a Gaussian smearing of 0.08 eV and no spin–orbit coupling. Our own script unfolds its orbitals by projecting them on the host's Bloch states. A doped cell's band edge is where most of the weight of the host's edge state has gone, so the dopant's own states may lie in the gap beyond it. Where the dopant splits degenerate states, an edge or valley is the mean of those that fold onto one k-point of the cell. Changes are from the same cell with no dopant, and an edge's own shift is against the mean potential at the cores of the host's atoms beyond the dopant's neighbours. A share on an atom is that of the weight within all the atoms' spheres. Carriers count as free where over half of their orbital (or 35%, if that gives a whole number of them) lies on the host's few states nearest the edge, or nearly all on its nearest dozen, and the edge itself holds some. Two filled orbitals that share one such state evenly count as one. The plane waves reach 330 eV, with the PAW files Al_GW, As_GW and Se_GW. The undoped host's Fermi surface for that many carriers comes from fine k-meshes of its primitive cell, in the same method, at 0 K, and gives the rigid bands' values. The unfolded band's shift and slope at 2 pairs of k-points then give the values with the dopant, and those with the same carriers in a uniform background in its place. Those points lie away from the array's Bragg planes, on HSE06's surface for the nearest of 0.5, 1, 2 or 3 carriers in the cell. An ordered array also slows an orbital just by mixing in the host's states that it folds nearby, as a random alloy wouldn't. So the slope is divided by that which the same mixture of up to 14 of the nearest would have in the rigid bands. The Fermi level and the edges keep the array's repulsion between those states, except among nearly level ones, whose mean is taken. The optical mass is ne²/ε₀ωp², with ωp unscreened, so a measured plasma edge lies lower by about √ε∞. It has no enhancement by phonons. None of these functionals has the carriers' dynamical screening, which narrows a real doped crystal's gap, and only the hybrid has part of their exchange. The array folds host states near the conduction edge onto each other, and the dopant's self-consistent potential mixes them. The scattering potential is the root-mean-square matrix element between those that first become nearly level, about 0.00 eV from the edge and 1.11 Å⁻¹ apart, times the cell's volume. Where a second band is nearly level at the same wavevector, the mean includes the element with it too, which may be zero by symmetry. In the Born approximation the rate of scattering between them goes as its square. It isn't a mobility, and says nothing of scattering between other states. It's left out where the dopant mixes them strongly with further levels.", "known_error": "The masses missed our check against measured plasma energies: for 10 pairs of host and dopant, HSE06's median error was 32%, and the meta-GGAs' 19 to 34%. In HSE06, Mo in In₂O₃ got no mass, and counts as a miss. P in Ge was within 1%, Sn in In₂O₃ about 10% too light, C in GaAs 45% too heavy, and Nb in SrTiO₃ 65% too light. Two labs' masses for Al in ZnO themselves differ by a factor of 1.8. The rise of the absorption edge, or of the Fermi level over the valence edge, missed our check: for 10 donors in oxides and GaN, HSE06's was always above the measured one, by a median of 0.24 eV, or 82%, and the meta-GGAs' by 0.23 to 0.29 eV. It had the right order in 39 of the 41 pairs of one lab's samples that differ by over 0.05 eV. The gap's narrowing by carriers missed our check: for Si in β-Ga₂O₃ and Zn in GaAs, HSE06 gave only about 12% of that inferred from measurements, and the meta-GGAs about 5%. In our tests on F in ZnO and Al in Si, a cutoff of 620 eV with finer grids moved the meta-GGAs' change of gap, Fermi level and mass by at most 1%. For Al in 54 atoms of Si, a finer k-mesh moved HSE06's by 3%, 1% and under 1%. The array's shape matters. For 147 dopants in two shapes of cell, scaled to one concentration, r²SCAN's change of gap differed by a median of 0.012 eV (28% of it), and for one in ten by over 0.04 eV, or more than its own size. Between two shapes of cell, for 120 donors and acceptors in r²SCAN, the dopant's effect on the Fermi level differed by a median of 0.006 eV (2% of its depth), and for one in ten by over 0.04 eV (9%). Its effect on the mass differed by under 4% of the mass for nine in ten.", "HSE06, a screened hybrid": {"k_mesh": "2×2×2, through Γ", "spin": "It was run without spin.", "outcome": "Each dopant gives 1 free electron to the host's conduction band, or 3.4×10²⁰ cm⁻³.", "undoped_gap_eV": 2.086, "gap_change_eV": -0.02, "conduction_edge": {"shift_eV": -0.044, "weight_kept_percent": 99, "on_the_dopant_percent": 1.7, "split_between": [{"shift_eV": -0.1, "weight_percent": 32}, {"shift_eV": -0.016, "weight_percent": 67}]}, "valence_edge": {"shift_eV": -0.023, "weight_kept_percent": 98, "on_the_dopant_percent": 0.4}, "free_electrons": {"with_the_dopant": {"fermi_level_above_the_conduction_edge_eV": 0.222, "fermi_level_above_the_valence_edge_eV": 2.288, "optical_mass_in_electron_masses": 0.361, "unscreened_plasma_energy_eV": 1.14}, "undoped_in_a_uniform_background": {"gap_change_eV": -0.023, "fermi_level_above_the_conduction_edge_eV": 0.228, "optical_mass_in_electron_masses": 0.361, "unscreened_plasma_energy_eV": 1.14}, "undoped_with_rigid_bands": {"fermi_level_above_the_conduction_edge_eV": 0.224, "optical_mass_in_electron_masses": 0.364, "unscreened_plasma_energy_eV": 1.14, "states_at_the_fermi_level_per_eV_cm3": 2.5e+21}}, "band_at_the_fermi_surface": {"slope_over_the_undoped_band's": 1.01, "at_each_pair_of_k_points": [1.01, 1.01], "with_only_the_seven_nearest_put_down_to_the_array": 1.01, "with_the_array's_own_slowing": 1.0, "weight_kept_percent": 96, "on_the_dopant_percent": 2.0, "mostly_in_its_shell": "s", "on_the_replaced_atom_when_undoped_percent": 0.6}, "scattering_potential_for_electrons_eV_ang3": 82.0}, "r²SCAN, a meta-GGA": {"k_mesh": "5×5×5, through Γ", "spin": "It was run without spin.", "outcome": "Each dopant gives 1 free electron to the host's conduction band, or 3.4×10²⁰ cm⁻³.", "undoped_gap_eV": 1.808, "gap_change_eV": -0.005, "conduction_edge": {"shift_eV": -0.028, "weight_kept_percent": 99, "on_the_dopant_percent": 1.7, "split_between": [{"shift_eV": -0.081, "weight_percent": 32}, {"shift_eV": -0.003, "weight_percent": 67}]}, "valence_edge": {"shift_eV": -0.023, "weight_kept_percent": 98, "on_the_dopant_percent": 0.4}, "free_electrons": {"with_the_dopant": {"fermi_level_above_the_conduction_edge_eV": 0.213, "fermi_level_above_the_valence_edge_eV": 2.016, "optical_mass_in_electron_masses": 0.375, "unscreened_plasma_energy_eV": 1.12}, "undoped_in_a_uniform_background": {"gap_change_eV": -0.005, "fermi_level_above_the_conduction_edge_eV": 0.219, "optical_mass_in_electron_masses": 0.374, "unscreened_plasma_energy_eV": 1.12}, "undoped_with_rigid_bands": {"fermi_level_above_the_conduction_edge_eV": 0.218, "optical_mass_in_electron_masses": 0.375, "unscreened_plasma_energy_eV": 1.12, "states_at_the_fermi_level_per_eV_cm3": 2.6e+21}, "rigid_bands'_change_with_spin_orbit_coupling": {"fermi_level's_depth_eV": 0.0, "optical_mass_percent": 0}}, "band_at_the_fermi_surface": {"slope_over_the_undoped_band's": 1.0, "at_each_pair_of_k_points": [1.0, 1.0], "with_only_the_seven_nearest_put_down_to_the_array": 1.0, "with_the_array's_own_slowing": 0.99, "weight_kept_percent": 96, "on_the_dopant_percent": 2.0, "mostly_in_its_shell": "s", "on_the_replaced_atom_when_undoped_percent": 0.7}, "scattering_potential_for_electrons_eV_ang3": 75.0}, "TASK, a meta-GGA made for band gaps": {"k_mesh": "5×5×5, through Γ", "spin": "It was run without spin.", "outcome": "Each dopant gives 1 free electron to the host's conduction band, or 3.4×10²⁰ cm⁻³.", "undoped_gap_eV": 2.451, "gap_change_eV": -0.026, "conduction_edge": {"shift_eV": -0.049, "weight_kept_percent": 99, "on_the_dopant_percent": 1.6, "split_between": [{"shift_eV": -0.109, "weight_percent": 32}, {"shift_eV": -0.02, "weight_percent": 67}]}, "valence_edge": {"shift_eV": -0.024, "weight_kept_percent": 98, "on_the_dopant_percent": 0.4}, "free_electrons": {"with_the_dopant": {"fermi_level_above_the_conduction_edge_eV": 0.225, "fermi_level_above_the_valence_edge_eV": 2.651, "optical_mass_in_electron_masses": 0.358, "unscreened_plasma_energy_eV": 1.15}, "undoped_in_a_uniform_background": {"gap_change_eV": -0.028, "fermi_level_above_the_conduction_edge_eV": 0.233, "optical_mass_in_electron_masses": 0.357, "unscreened_plasma_energy_eV": 1.15}, "undoped_with_rigid_bands": {"fermi_level_above_the_conduction_edge_eV": 0.231, "optical_mass_in_electron_masses": 0.36, "unscreened_plasma_energy_eV": 1.14, "states_at_the_fermi_level_per_eV_cm3": 2.4e+21}}, "band_at_the_fermi_surface": {"slope_over_the_undoped_band's": 1.01, "at_each_pair_of_k_points": [1.01, 1.0], "with_only_the_seven_nearest_put_down_to_the_array": 1.0, "with_the_array's_own_slowing": 1.0, "weight_kept_percent": 96, "on_the_dopant_percent": 2.0, "mostly_in_its_shell": "s", "on_the_replaced_atom_when_undoped_percent": 0.7}, "scattering_potential_for_electrons_eV_ang3": 87.0}, "LAK, a meta-GGA made for gaps and bonding": {"k_mesh": "5×5×5, through Γ", "spin": "It was run without spin.", "outcome": "Each dopant gives 1 free electron to the host's conduction band, or 3.4×10²⁰ cm⁻³.", "undoped_gap_eV": 2.168, "gap_change_eV": -0.003, "conduction_edge": {"shift_eV": -0.027, "weight_kept_percent": 98, "on_the_dopant_percent": 1.8, "split_between": [{"shift_eV": -0.081, "weight_percent": 32}, {"shift_eV": -0.001, "weight_percent": 67}]}, "valence_edge": {"shift_eV": -0.024, "weight_kept_percent": 98, "on_the_dopant_percent": 0.4}, "free_electrons": {"with_the_dopant": {"fermi_level_above_the_conduction_edge_eV": 0.192, "fermi_level_above_the_valence_edge_eV": 2.357, "optical_mass_in_electron_masses": 0.402, "unscreened_plasma_energy_eV": 1.08}, "undoped_in_a_uniform_background": {"gap_change_eV": 0.0, "fermi_level_above_the_conduction_edge_eV": 0.198, "optical_mass_in_electron_masses": 0.402, "unscreened_plasma_energy_eV": 1.08}, "undoped_with_rigid_bands": {"fermi_level_above_the_conduction_edge_eV": 0.198, "optical_mass_in_electron_masses": 0.402, "unscreened_plasma_energy_eV": 1.08, "states_at_the_fermi_level_per_eV_cm3": 2.8e+21}}, "band_at_the_fermi_surface": {"slope_over_the_undoped_band's": 1.0, "at_each_pair_of_k_points": [1.0, 1.0], "with_only_the_seven_nearest_put_down_to_the_array": 1.0, "with_the_array's_own_slowing": 0.99, "weight_kept_percent": 96, "on_the_dopant_percent": 2.1, "mostly_in_its_shell": "s", "on_the_replaced_atom_when_undoped_percent": 0.7}, "scattering_potential_for_electrons_eV_ang3": 77.0}, "agreement": "The methods agree on the number of free carriers. At the undoped lattice the gap narrows in HSE06 and TASK, and changes by no more than 0.01 eV in r²SCAN and LAK. Against the rigid bands', the optical mass changes by no more than 8% in HSE06, r²SCAN, TASK and LAK."}, "run_times": ["PBEsol relaxation of a doped cell in VASP, 6 runs (64 atoms): 193 to 357 s each on 8 vCPUs (AMD EPYC, Intel Xeon).", "r²SCAN relaxation of a doped cell in VASP (64 atoms): 333 s on 16 vCPUs (AMD EPYC).", "r²SCAN relaxation of a doped cell in VASP, 2 runs (64 to 128 atoms): 651 to 831 s each on 32 vCPUs (AMD EPYC, Intel Xeon).", "r²SCAN bands of the doped cell in VASP (128 atoms): 1,082 s on 32 vCPUs (AMD EPYC).", "r²SCAN stress of the doped cell in VASP (128 atoms): 1,777 s on 32 vCPUs (Intel Xeon).", "r²SCAN stress of the undoped cell in VASP (128 atoms): 2,025 s on 32 vCPUs (Intel Xeon).", "r²SCAN bands of the undoped cell in VASP (128 atoms): 1,051 s on 32 vCPUs (AMD EPYC).", "r²SCAN bands of the undoped cell with carriers in a uniform background in VASP (128 atoms): 1,891 s on 32 vCPUs (AMD EPYC).", "TASK bands of the doped cell in VASP (128 atoms): 1,510 s on 32 vCPUs (AMD EPYC).", "TASK bands of the undoped cell in VASP (128 atoms): 1,550 s on 32 vCPUs (AMD EPYC).", "TASK bands of the undoped cell with carriers in a uniform background in VASP (128 atoms): 829 s on 32 vCPUs (AMD EPYC).", "LAK bands of the doped cell in VASP (128 atoms): 1,074 s on 32 vCPUs (Intel Xeon).", "LAK bands of the undoped cell in VASP (128 atoms): 1,753 s on 32 vCPUs (AMD EPYC).", "LAK bands of the undoped cell with carriers in a uniform background in VASP (128 atoms): 1,421 s on 32 vCPUs (AMD EPYC).", "HSE06 bands of the doped cell in VASP (128 atoms): 10,160 s on 32 vCPUs (Intel Xeon).", "HSE06 bands of the undoped cell in VASP (128 atoms): 10,345 s on 32 vCPUs (AMD EPYC).", "HSE06 bands of the undoped cell with carriers in a uniform background in VASP (128 atoms): 11,000 s on 32 vCPUs (AMD EPYC)."]}